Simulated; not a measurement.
{"formula": "BeAl2O4", "space_group": "Pnma", "property": "relaxed structure and ground state", "method": {"name": "vdW-DF3-opt2", "program": "VASP 6.6.1", "in_general": "The crystal is relaxed with density functional theory in VASP, a plane-wave PAW code, using vdW-DF3-opt2, a nonlocal van der Waals functional, with spin. DFT starts from a learned potential's guess (PET-MAD or PET-OMat) where that lies near the starting structure, and from the starting structure too where the guess goes far. A few collinear magnetic orders are tried wherever a moment survives, and the relaxation keeps the starting symmetry unless such an order lowers it. All this is at 0 K, for perfectly ordered crystals, without zero-point energy, spin–orbit coupling or a Hubbard U. VASP gives the energies, forces and stresses, and our own optimiser moves the atoms and the cell, with the stress corrected for the finite cutoff."}, "structure": {"cell": {"a": 9.447, "b": 5.501, "c": 4.444}, "sites": [["Be", "4c", 0.0926, 0.25, 0.433], ["Al", "4a", 0, 0, 0], ["Al", "4c", 0.2728, 0.25, 0.9945], ["O", "4c", 0.0904, 0.25, 0.7867], ["O", "4c", 0.4334, 0.25, 0.2406], ["O", "8d", 0.1634, 0.0158, 0.2567]], "relaxed_in": "vdW-DF3-opt2", "starting_structure": "a measured one from the Crystallography Open Database", "before_relaxation": {"space_group": "Pnma", "cell": {"a": 9.396, "b": 5.471, "c": 4.424}, "sites": [["Be", "4c", 0.0929, 0.25, 0.4333], ["Al", "4a", 0, 0, 0], ["Al", "4c", 0.2731, 0.25, 0.9949], ["O", "4c", 0.0901, 0.25, 0.7874], ["O", "4c", 0.433, 0.25, 0.2422], ["O", "8d", 0.1631, 0.0154, 0.2568]]}}, "values": {"volume_Å3_per_atom": 8.25, "density_g_per_cm3": 3.65, "formation_energy_eV_per_atom": -3.191, "band_gap_eV": 6.34, "least_direct_gap_eV": 6.34, "magnetic_order": "none"}, "measured": ["Measured at 298 K: a = 9.396 Å, b = 5.471 Å and c = 4.424 Å (Hazen and Finger, Physics and Chemistry of Minerals, 1987; COD 9005861). The relaxed volume is 1.6% larger. In the measured cell, the relaxed fractional coordinates put every atom within 0.01 Å of its measured place."], "notes_on_the_results": {"notes": ["Relaxed BeAl₂O₄: space group Pnma, 28 atoms in the primitive cell, 8.25 Å³ per atom, 3.65 g/cm³", "Neighbours: Be has 4 O (1 at 1.57, 2 at 1.65 and 1 at 1.69 Å) [BeO₄ tetrahedron, angles 98 to 119°]. Al1 has 6 O (2 at 1.88, 2 at 1.90 and 2 at 1.92 Å) [AlO₆ octahedron, angles 83 to 97°]. Al2 has 6 O at 1.87 to 2.02 Å [AlO₆ octahedron, angles 79 to 100°]. O1 has 1 Be at 1.57 Å and 3 Al (2 at 1.88 and 1 at 1.95 Å). O2 has 1 Be at 1.69 Å and 3 Al (1 at 1.87 and 2 at 1.90 Å). O3 has 1 Be at 1.65 Å and 3 Al (1 at 1.90, 1 at 1.92 and 1 at 2.02 Å). The shortest Be–Al distance is 2.52 Å, Al–Al 2.75 Å and Be–Be 3.31 Å.", "Formation energy: −3.191 eV per atom, from hcp Be (space group P6_3/mmc), fcc Al (space group Fm-3m) and O₂ molecules.", "Magnetism: no moments survive from a start with parallel spins.", "Band gap (vdW-DF3-opt2): 6.34 eV, direct, at Γ."]}, "run_times": {"this_calculation": ["VASP, vdW-DF3-opt2 single point, 2 runs (28 atoms): 56 s (24 k-points, spin-polarised, light settings) and 73 s (80 k-points) on 32 vCPUs (AMD EPYC).", "The learned potential PET-OMat, finite-difference Hessian to precondition DFT's relaxation (28 atoms): 9 s on 4 vCPUs (AMD EPYC).", "VASP, vdW-DF3-opt2 relaxation (28 atoms, 24 k-points, 3 steps): 2.0 min on 32 vCPUs (AMD EPYC).", "VASP, vdW-DF3-opt2 single point with band energies (28 atoms, 48 k-points, bands at 90 k-points): 1.8 min on 32 vCPUs (AMD EPYC).", "Together these used 3.2 vCPU-hours."]}}